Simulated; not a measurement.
{"formula": "HfCo6Ga6", "space_group": "Immm", "property": "relaxed structure and formation energy", "method": {"name": "r²SCAN", "program": "dft", "known_error": "On magnetic metals in our tests, it missed measured formation enthalpies by 0.08 eV per atom and volumes by 2% on average. Its competing phases and elements may have used any of our builds. Put on one zero, their energies agreed within 0.13 meV per atom in nine of ten, but about one magnetic run in fifty ended in another state."}, "notes": ["A learned potential took the relaxation's first steps, and DFT finished it. No distortion of lower symmetry was looked for, except any that an order of spins or orbitals brings, so the crystal may be unstable against one.", "The values with spin–orbit coupling rest on a further run, with no atom moved and the spins started along c. All the others leave it out.", "The hull is built from a list of measured and predicted phases of these elements, in the same method. Most of those were relaxed by a learned potential and then loosely by DFT, which in a few left the potential's cell as it was.", "In our tests the cohesive energies of 22 transition metals missed by 0.4 eV per atom on average, and a compound carries its elements' errors in proportion.", "A label such as Co1 counts that element's sites, in the structure's order.", "The formation energy is relative to hcp Hf, ferromagnetic fcc Co (lower in r²SCAN than its usual form) and α-Ga.", "Our list of phases has no other structure of this formula, so none was compared.", "r²SCAN puts the magnetic metals Cr, Fe and Co too low in energy beside many of their compounds, so one that has been made can seem unstable, most of all where that element is among its competing phases. In our tests, the formation energies of CoSb, Co₂P, Zr₂Co, HfCo₂, FeGe, FeSi and Cr₃Si lay about 0.1 to 0.2 eV per atom above measured ones, but those of Pt's alloys with Cr or Fe (CrPt₃, FePt, FePt₃ and Fe₃Pt) lay about as far below.", "r²SCAN can give a metal moments that are too large, or that the real one lacks, and can choose the wrong order."], "caution": "Some of these results are doubtful; see the notes after them.", "structure": {"cell": {"a": 4.929, "b": 8.295, "c": 8.437}, "sites": [["Hf", "2a", 0, 0, 0], ["Co", "4h", 0, 0.2617, 0.5], ["Co", "8k", 0.25, 0.25, 0.25], ["Ga", "4g", 0, 0.3405, 0], ["Ga", "4i", 0, 0, 0.344], ["Ga", "4j", 0.5, 0, 0.183]], "relaxed_in": "r²SCAN", "before_relaxation": {"source": "a calculated one from the Alexandria database", "space_group": "Immm", "cell": {"a": 4.997, "b": 8.051, "c": 8.556}, "sites": [["Hf", "2a", 0, 0, 0], ["Co", "4h", 0, 0.2621, 0.5], ["Co", "8k", 0.25, 0.25, 0.25], ["Ga", "4g", 0, 0.3386, 0], ["Ga", "4i", 0, 0, 0.3418], ["Ga", "4j", 0.5, 0, 0.1787]]}}, "values": {"formation_energy_eV_per_atom": -0.259, "energy_above_hull_meV_per_atom": 16, "cohesive_energy_eV_per_atom": 4.24, "band_gap_eV": 0.0, "states_at_fermi_level_per_eV_per_atom": 0.25, "unenhanced_sommerfeld_coefficient_mJ_per_K2_per_mol_of_atoms": 0.58, "density_g_per_cm3": 9.15, "volume_Å3_per_atom": 13.27, "magnetic_order": "antiferromagnetic", "kind_of_order_is_decided_in_this_method": true, "net_moment_μB_per_formula_unit": 0.0, "formation_energy_with_spin_orbit_eV_per_atom": -0.258, "band_gap_with_spin_orbit_eV": 0.0, "states_at_fermi_level_with_spin_orbit_per_eV_per_atom": 0.25, "dimensions_of_bonding": 3, "is_polar": false, "nearest_neighbours_Å": {"Co–Co": 2.44, "Co–Ga": 2.48, "Hf–Ga": 2.82}, "neighbours": {"Hf": "8 Ga (2 at 2.82, 2 at 2.90 and 4 at 2.91 Å) and 12 Co (4 at 3.16 and 8 at 3.20 Å)", "Co1": "4 Co at 2.44 Å, 6 Ga (2 at 2.51, 2 at 2.54 and 2 at 2.61 Å) and 2 Hf at 3.16 Å [distorted icosahedron]", "Co2": "4 Co (2 at 2.44 and 2 at 2.46 Å), 6 Ga (2 at 2.48, 2 at 2.54 and 2 at 2.56 Å) and 2 Hf at 3.20 Å [icosahedron]", "Ga1": "6 Co (4 at 2.56 and 2 at 2.61 Å), 7 Ga (1 at 2.65, 2 at 2.98 and 4 at 3.09 Å) and 1 Hf at 2.82 Å", "Ga2": "6 Co at 2.54 Å, 7 Ga (1 at 2.63, 2 at 2.81 and 4 at 3.09 Å) and 1 Hf at 2.90 Å", "Ga3": "6 Co (4 at 2.48 and 2 at 2.51 Å), 5 Ga (2 at 2.81, 2 at 2.98 and 1 at 3.09 Å) and 2 Hf at 2.91 Å"}, "lowest_mixture_of_other_formulas": [{"formula": "CoGa", "space_group": "Pm-3m", "share_of_atoms": 0.462, "formation_energy_eV_per_atom": -0.189, "structure_is_from": "the Materials Project"}, {"formula": "Co2HfGa", "space_group": "Fm-3m", "share_of_atoms": 0.308, "formation_energy_eV_per_atom": -0.457, "structure_is_from": "the Materials Project"}, {"formula": "CoGa2", "space_group": "P4/mmm", "share_of_atoms": 0.231, "formation_energy_eV_per_atom": -0.204, "structure_is_by_analogy": true}], "energy_above_that_mixture_meV_per_atom": 16}, "notes_on_the_results": {"notes": ["The states at the Fermi level are averaged over about 0.1 eV. Its bands overlap so little that this average may be what gives it most of them, so they and the Sommerfeld coefficient are only rough.", "The relaxed crystal is itself among the listed phases, one built by analogy with a form of HfFe₆Ga₆.", "It has no gap, as the valence and conduction bands overlap, by at least 0.13 eV.", "With spin–orbit coupling it has no gap, as the valence and conduction bands overlap by at least 0.12 eV. Without it there is none, as they overlap by at least 0.13 eV. The two overlaps come from different k-points, so a change in them needn't all be the coupling's."]}, "run_times": {"relaxation_and_ground_state": ["The learned potential PET-OMat, first guess at the structure, which DFT may not use (13 atoms): 11 s on 4 vCPUs (AMD EPYC).", "r²SCAN single point, 5 runs (13 atoms): from 11 s (180 k-points, light settings) to 2.5 min (180 k-points, spin-polarised, light settings) on 4 vCPUs (AMD EPYC), summing to 3.7 min.", "r²SCAN single point, 15 runs (spin-polarised): from 13 s (13 atoms, 180 k-points, light settings) to 59 s (26 atoms, 250 k-points) on 16 vCPUs, summing to 6.7 min.", "r²SCAN relaxation, 4 runs (spin-polarised): from 28 s (13 atoms, 256 k-points, 6 steps) to 80 s (26 atoms, 128 k-points, 7 steps) on 16 vCPUs, summing to 3.3 min.", "r²SCAN single point (13 atoms, 180 k-points, spin-polarised, light settings): 4.5 min on 16 vCPUs (AMD EPYC).", "r²SCAN single point with band energies, 3 runs (26 atoms, 250 k-points, spin-polarised): from 59 s (bands at 10 k-points) to 2.0 min (bands at 137 k-points) on 16 vCPUs (AMD EPYC), summing to 4.2 min.", "r²SCAN single point with density of states (26 atoms, 54 k-points, 432-point k-mesh for the density of states, spin-polarised): 60 s on 16 vCPUs (AMD EPYC).", "r²SCAN+SOC single point with density of states (26 atoms, 54 k-points, 432-point k-mesh for the density of states): 27 min on 16 vCPUs (AMD EPYC).", "r²SCAN+SOC single point with band energies (26 atoms, 54 k-points, bands at 15 k-points): 88 s on 16 vCPUs (AMD EPYC).", "Together these used 13 vCPU-hours."]}}